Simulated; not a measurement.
{"formula": "BaMgF4", "space_group": "Cmc2_1", "property": "relaxed structure and ground state", "method": {"name": "vdW-DF-cx", "program": "VASP 6.6.1", "in_general": "The crystal is relaxed with density functional theory in VASP, a plane-wave PAW code, using vdW-DF-cx, a nonlocal van der Waals functional, with spin. DFT starts from a learned potential's guess (PET-MAD or PET-OMat) where that lies near the starting structure, and from the starting structure too where the guess goes far. A few collinear magnetic orders are tried wherever a moment survives, and the relaxation keeps the starting symmetry unless such an order lowers it. All this is at 0 K, for perfectly ordered crystals, without zero-point energy, spin–orbit coupling or a Hubbard U. VASP gives the energies, forces and stresses, and our own optimiser moves the atoms and the cell, with the stress corrected for the finite cutoff."}, "values": {"volume_Å3_per_atom": 14.62, "density_g_per_cm3": 4.5, "formation_energy_eV_per_atom": -3.804, "band_gap_eV": 7.18, "least_direct_gap_eV": 7.23, "magnetic_order": "none"}, "structure": {"cell": {"a": 4.13, "b": 14.571, "c": 5.831}, "sites": [["Ba", "4a", 0, 0.1494, 0], ["Mg", "4a", 0, 0.4143, 0.0398], ["F", "4a", 0, 0.0799, 0.5507], ["F", "4a", 0, 0.3026, 0.236], ["F", "4a", 0, 0.3341, 0.7709], ["F", "4a", 0, 0.4731, 0.3554]], "relaxed_in": "vdW-DF-cx", "starting_structure": "a measured one from the Crystallography Open Database", "before_relaxation": {"space_group": "Cmc2_1", "cell": {"a": 4.127, "b": 14.515, "c": 5.82}, "sites": [["Ba", "4a", 0, 0.1483, 0], ["Mg", "4a", 0, 0.4145, 0.0342], ["F", "4a", 0, 0.0789, 0.5434], ["F", "4a", 0, 0.3045, 0.2297], ["F", "4a", 0, 0.3347, 0.7692], ["F", "4a", 0, 0.4755, 0.345]]}}, "measured": ["Measured at 250 K: a = 4.127 Å, b = 14.515 Å and c = 5.820 Å (Posse et al., Acta Crystallographica B, 2009; COD 2104451). The relaxed volume is 0.7% larger. In the measured cell, the relaxed fractional coordinates put every atom within 0.05 Å of its measured place."], "notes_on_the_results": {"notes": ["Relaxed BaMgF₄: space group Cmc2_1, 12 atoms in the primitive cell, 14.62 Å³ per atom, 4.50 g/cm³", "Neighbours: Ba has 11 F at 2.61 to 3.37 Å [2 more F at 3.89 Å]. Mg has 6 F at 1.95 to 2.07 Å [MgF₆ octahedron, angles 80 to 98°]. F1 has 2 Mg at 2.07 Å (174° apart) and 3 Ba (1 at 2.81, 1 at 3.35 and 1 at 3.37 Å). F2 has 1 Mg at 1.99 Å and 3 Ba (1 at 2.62 and 2 at 2.67 Å). F3 has 1 Mg at 1.95 Å and 3 Ba (2 at 2.61 and 1 at 3.01 Å). F4 has 2 Mg at 1.96 and 2.03 Å (148° apart) and 2 Ba at 2.86 Å. The shortest Ba–Mg distance is 3.51 Å and Mg–Mg 3.84 Å.", "Formation energy: −3.804 eV per atom, from bcc Ba (space group Im-3m), hcp Mg (space group P6_3/mmc) and F₂ molecules.", "Magnetism: no moments survive from a start with parallel spins.", "Band gap (vdW-DF-cx): 7.18 eV, indirect, from a point near k = (0.46, 0.03, 0) to Γ. The least direct gap is 7.23 eV, at Γ. Here k is in the reciprocal axes of the conventional cell."]}, "run_times": {"this_calculation": ["VASP, vdW-DF-cx single point, 2 runs (12 atoms): 74 s (36 k-points, spin-polarised, light settings) and 84 s (144 k-points) on 16 vCPUs (Intel Xeon).", "The learned potential PET-OMat, finite-difference Hessian to precondition DFT's relaxation (12 atoms): 13 s on 4 vCPUs (AMD EPYC).", "VASP, vdW-DF-cx relaxation (12 atoms, 36 k-points, 4 steps): 2.6 min on 16 vCPUs (Intel Xeon).", "VASP, vdW-DF-cx single point with band energies (12 atoms, 48 k-points, bands at 108 k-points): 2.8 min on 16 vCPUs (AMD EPYC).", "Together these used 2.1 vCPU-hours."]}}